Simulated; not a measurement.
{"formula": "Sr2HoNbO6", "space_group": "P2_1/c", "property": "electronic permittivity and Born charges", "method": {"name": "HSE06 perturbation theory, with the ions held, on the structure from r²SCAN", "program": "our DFT code", "known_error": "In our tests of HSE06 on 19 crystals without moments, the electronic permittivity was typically 2% from the measured one, and at worst 35% too low, but no tested crystal had 4f in the core."}, "notes": ["The indices and the reflectance, at normal incidence, hold well below the gap and above the vibrations, and the polarisability is by Clausius and Mossotti's relation. A single permittivity is a mean over directions, and the single index and the reflectance follow from the mean electronic permittivity. The principal indices are listed lowest first, and the birefringence is their spread.", "Tensors have x along a and y in the plane of a and b, and a Born tensor is that of the atom at its site's listed position, with a row for each direction of the field. An element's sites are numbered in the structure's order.", "The structure's stability wasn't tested in HSE06.", "The remaining notes are on the crystal's structure and ground state.", "Ho is calculated as trivalent, with its 4f electrons held in the core, so their moment and levels are left out. Its PAW file is pslibrary's, regenerated with an added f projector that was set by agreement with VASP.", "The gap in r²SCAN is usually too narrow, but the 4f levels that are left out, above all Pr's and Tb's, can really lie inside a wide gap, and make the real one narrower still."], "caution": "Some of these results are doubtful; see the notes after them.", "values": {"electronic_permittivity": 4.02, "refractive_index": 2.01, "principal_refractive_indices": [2.0, 2.006, 2.009], "birefringence": 0.009, "reflectance_below_the_gap": 0.112, "electronic_polarisability_Å3_per_formula_unit": 16.8, "electronic_permittivity_tensor": [[4.03, 0, -0.01], [0, 4.02, 0], [-0.01, 0, 4.01]], "born_charges_e": [{"site": "Sr", "mean": 2.48, "tensor": [[2.53, -0.13, -0.07], [-0.14, 2.47, 0.04], [0.04, 0.09, 2.44]]}, {"site": "Ho", "mean": 4.57, "tensor": [[4.56, -0.32, 0.48], [0.24, 4.58, 0.06], [-0.37, 0.16, 4.57]]}, {"site": "Nb", "mean": 6.74, "tensor": [[6.74, -0.23, -0.32], [0.07, 6.72, -0.11], [0.16, -0.12, 6.75]]}, {"site": "O1", "mean": -2.71, "tensor": [[-1.97, -0.02, -0.34], [-0.08, -1.75, 0.11], [-0.32, 0.11, -4.43]]}, {"site": "O2", "mean": -2.71, "tensor": [[-3.33, 1.29, 0.17], [1.29, -2.96, -0.1], [0.2, -0.08, -1.83]]}, {"site": "O3", "mean": -2.71, "tensor": [[-2.89, -1.26, 0.16], [-1.32, -3.4, 0.26], [0.19, 0.28, -1.84]]}]}, "structure": {"cell": {"a": 5.797, "b": 5.87, "c": 10.049, "beta": 125.04}, "sites": [["Sr", "4e", 0.2579, 0.0362, 0.7497], ["Ho", "2a", 0, 0, 0], ["Nb", "2d", 0.5, 0, 0.5], ["O", "4e", 0.1848, 0.0229, 0.2646], ["O", "4e", 0.2668, 0.6984, 0.0406], ["O", "4e", 0.3479, 0.2253, 0.0439]], "relaxed_in": "r²SCAN", "starting_structure": "a calculated one from the Open Quantum Materials Database"}, "ground_state": {"method": "r²SCAN", "program": "our DFT code", "energy_above_hull_meV_per_atom": 0, "magnetic_order_without_4f_moments": "none"}, "notes_on_the_results": {"notes": ["The field's k-mesh was a little too coarse. So HSE06's response is corrected by two thirds of the change that r²SCAN shows from that mesh to a converged one, since HSE06's electronic permittivity changed by about that share in our tests. Uncorrected, the mean electronic permittivity is 3.96."]}, "run_times": {"this_property": ["Our DFT code, HSE06 single point (20 atoms, 8 k-points): 34 s on 16 vCPUs (AMD EPYC).", "Our DFT code, HSE06 DFPT permittivity and Born charges with their ground state (20 atoms, 8 k-points): 5.4 min on 16 vCPUs (AMD EPYC).", "Our DFT code, r²SCAN DFPT permittivity and Born charges with their ground state, 2 runs (20 atoms): 42 s (8 k-points) and 2.8 min (36 k-points, 144-point k-mesh for the field's response in a reduced basis) on 16 vCPUs (AMD EPYC).", "Together these used 2.5 vCPU-hours."]}}